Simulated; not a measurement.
{"formula": "Gd2AlSiI2", "space_group": "P3m1", "property": "plasma frequency and Fermi velocity", "method": {"name": "r²SCAN+rVV10", "program": "The DFT code and BoltzTraP2 26.3.1", "known_error": "In our tests on 28 metals, its plasma frequencies missed the measured ones by 13% in the median and were mostly too high, most of all in the magnets Fe and FeSn, at 1.7 and 2.6 times the measured."}, "notes": ["BoltzTraP2 interpolated the bands from 3456 irreducible k-points. The sums over the Fermi surface are at 300 K, without spin–orbit coupling. The plasma frequency is Drude's, unscreened. All electrons are taken to have one mean free path λ, which isn't calculated. Correlations that make electrons heavier are left out.", "These are the figures of the magnetic order that is given, and can change much with that order.", "The remaining notes are on the crystal's structure and ground state.", "Without a U, r²SCAN+rVV10 can turn an insulating oxide or halide with moments into a metal."], "caution": "The crystal's structure or ground state is in some doubt; see the notes after the results.", "structure": {"cell": {"a": 4.152, "c": 11.549}, "sites": [["Gd", "1a", 0, 0, 0], ["Gd", "1a", 0, 0, 0.3498], ["Al", "1b", "1/3", "2/3", 0.1617], ["Si", "1c", "2/3", "1/3", 0.1901], ["I", "1b", "1/3", "2/3", 0.5264], ["I", "1c", "2/3", "1/3", 0.8237]], "relaxed_in": "r²SCAN+rVV10", "starting_structure": "a calculated one from the Open Quantum Materials Database"}, "values": {"plasma_frequency_eV": 2.88, "rms_fermi_velocity_1e5_m_per_s": 6.22, "resistivity_times_mean_free_path_1e-16_ohm_m2": 38.8, "lowest_plasma_frequency_eV": 0.32, "highest_plasma_frequency_eV": 3.52, "resistivity_times_mean_free_path_along_best_axis_1e-16_ohm_m2": 26.0, "resistivity_times_mean_free_path_along_worst_axis_1e-16_ohm_m2": null}, "ground_state": {"method": "r²SCAN+rVV10", "program": "dft", "energy_above_hull_meV_per_atom": 0, "magnetic_order": "antiferromagnetic"}, "notes_on_the_results": {"notes": ["The plasma frequency is 3.52 eV in the ab plane and 0.32 along c, with a root mean square of 2.88. On their own k-mesh, these sums have 0.24 states per eV and atom at the Fermi level.", "The resistivity times λ is 26.0 × 10⁻¹⁶ Ω m² in the ab plane and 3000 along c, with a harmonic mean of 38.8. A product of over 999 isn't given as a value, since it is only rough, and the k-mesh's noise can make it far too low.", "The remaining notes are on the crystal's structure and ground state.", "r²SCAN+rVV10 can choose the wrong magnetic order in a metal."]}, "run_times": {"this_property": ["r²SCAN+rVV10 single point with band energies, 13 runs (12 atoms, 288 k-points, spin-polarised): from 29 s (bands at 64 k-points) to 99 s (bands at 864 k-points) on 16 vCPUs (AMD EPYC), summing to 15 min.", "BoltzTraP2, band interpolation and Boltzmann transport, 4 runs (12 atoms, 8 bands): from 5 s (64 irreducible k-points) to 7 s (1,208 irreducible k-points) on 4 vCPUs (AMD EPYC), summing to 22 s.", "BoltzTraP2, band interpolation and Boltzmann transport (12 atoms, 8 bands, 3,456 irreducible k-points): 25 s on 32 vCPUs (AMD EPYC).", "Together these used 4.1 vCPU-hours."]}}